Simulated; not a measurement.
{"formula": "YZrSb", "space_group": "I4/mmm", "property": "surface energy and work function", "of": {"face": "(1 0 1)", "termination": "half a plane of Zr, with Y at 0.73 Å beneath it as cut"}, "method": {"name": "r²SCAN+rVV10 on a slab", "program": "dft", "known_error": "In our r²SCAN tests on four faces of Fe and Ni, work functions were 0.25 to 1.0 eV too low, and Fe's mean surface energy matched measurement; other magnets' are untested."}, "notes": ["Those differ slightly, which adds to the error of any difference between the runs, and can by itself fail a check.", "The slab was started in the crystal's magnetic order, and no other was tried at the face.", "The surface stress is rough: in our test on one face of a metal, it went from 0.8 to 1.9 N/m with the mesh and the thickness.", "The cut leaves half of one plane on each side, and a face that ends in a whole plane can have very different values.", "The slab is bare and stoichiometric. A learned potential (PET-OMat) chose its cut and starting positions, from which r²SCAN+rVV10 relaxed it. A reconstruction may have been missed, and no other thickness was tried.", "The values leave out spin–orbit coupling.", "The remaining notes are on the crystal's structure and ground state.", "A real form can lie above another if it is made at high pressure or temperature. DFT can also misrank two forms, as r²SCAN puts rutile above anatase, and hcp Co above bcc."], "caution": "The crystal's structure or ground state is in some doubt; see the notes after the results.", "structure": {"cell": {"a": 4.261, "c": 16.618}, "sites": [["Y", "4e", 0, 0, 0.177], ["Zr", "4c", 0, 0.5, 0], ["Sb", "4e", 0, 0, 0.3676]], "relaxed_in": "r²SCAN+rVV10", "starting_structure": "a calculated one from the Materials Project", "slab": {"atoms": 36, "thickness_A": 12.4, "surface_cell": {"a": 4.26, "b": 17.16, "gamma": 90.0}}}, "values": {"surface_energy_J_per_m2": 1.66, "work_function_eV": 3.24, "tensile_surface_stress_averaged_over_directions_N_per_m": 1.3, "outer_atoms_move_out_from_slab_middle_A": {"Zr": -0.21}}, "ground_state": {"method": "r²SCAN+rVV10", "program": "dft", "energy_above_hull_meV_per_atom": 14, "magnetic_order": "ferromagnetic", "kind_of_order_is_decided_in_this_method": false}, "notes_on_the_results": {"notes": ["The cut breaks 10.9 Y–Sb (3.10 Å), 10.9 Y–Zr (3.63 Å), 5.5 Y–Y (3.87 Å), 5.5 Zr–Sb (3.06 Å) and 5.5 Zr–Zr (3.01 Å) bonds per nm², for the two new faces together.", "Another cut of this face gives 1.56 J/m², as the mean of its two sides.", "Another cut of this face gives 1.61 J/m², as the mean of its two sides.", "The remaining notes are on the crystal's structure and ground state.", "The crystal lies 14 meV per atom above another structure of this formula, one from OQMD in space group P4/nmm.", "The magnetic order is undecided, since the lowest states are too close to rank with confidence. DFT often gives a metal weak moments that the real one lacks, so this one's may not be real."]}, "run_times": {"this_property": ["The learned potential PET-OMat, first guess at the structure, which DFT may not use (6 atoms): 8 s on 4 vCPUs (AMD EPYC).", "The learned potential PET-OMat, screening and relaxations of candidate slabs, 3 runs (at most 96 atoms): from 32 s (1 face) to 1.9 min (12 faces) on 16 vCPUs (AMD EPYC), summing to 3.4 min.", "r²SCAN+rVV10 relaxation in a fixed cell, 3 runs (spin-polarised, cell with vacuum): from 31 s (12 atoms, 81 k-points, 4 steps) to 2.4 min (24 atoms, 36 k-points, 5 steps) on 16 vCPUs (AMD EPYC), summing to 3.5 min.", "r²SCAN+rVV10 single point, 11 runs (spin-polarised): from 39 s (12 atoms, 169 k-points, cell with vacuum) to 8.8 min (48 atoms, 36 k-points, cell with vacuum) on 16 vCPUs, summing to 37 min.", "r²SCAN+rVV10 single point (6 atoms, 1,352 k-points): 38 s on 4 vCPUs (AMD EPYC).", "r²SCAN+rVV10 relaxation in a fixed cell, 2 runs (spin-polarised, cell with vacuum): 15 min (18 atoms, 45 k-points, 7 steps) and 41 min (48 atoms, 18 k-points, 5 steps) on 16 vCPUs (AMD EPYC).", "r²SCAN+rVV10 relaxation in a fixed cell, 2 runs (36 atoms, 27 k-points, spin-polarised, cell with vacuum): 65 min (6 steps) and 1.8 h (7 steps) on 32 vCPUs (AMD EPYC).", "r²SCAN+rVV10 relaxation in a fixed cell, with its SCF unconverged, 2 runs (36 atoms, 27 k-points, spin-polarised, cell with vacuum): 18 min and 51 min (1 step) on 16 vCPUs (AMD EPYC).", "Together these used 137 vCPU-hours.", "These runs were for 6 cuts of its faces together."]}}